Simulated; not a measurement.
{"formula": "La2Ta3O8S2", "space_group": "Pnnm", "property": "point defect", "of": {"defect": "interstitial H"}, "method": {"name": "HSE06 supercell at one k-point, with the atoms held where r²SCAN left them after a search in PBEsol, and corrected for its size", "program": "VASP 6.6.1, with our DFT code for the band gap and the permittivities, and pydefect 0.10.1 for the correction", "known_error": "Hydrogen's levels were 0.09 eV from measured ones on average in eight semiconductors."}, "notes": ["Charges from +1 to −1 were calculated, in a supercell of 120 atoms whose images lie 12.5 Å apart. There, at one mean-value k-point, away from Γ, VASP relaxed 14 defect structures with PBEsol, and then, with r²SCAN, the best at each charge that the defect held. A relaxation stops, often at its first step in the second functional, once it is predicted to gain under 4 meV more in the first or 8 meV in the second, and that gain is counted. One that runs out of steps may have up to 50 meV left. The size correction (after Kumagai and Oba) uses a static permittivity of 17 to 29 by axis.", "Only its likeliest places were calculated, so a lower one may have been missed. Only the nearest neighbours are listed, so longer bonds may be left out.", "The remaining notes are on the crystal's structure and ground state.", "The gap in r²SCAN is typically 20 to 30% too narrow, by our tests."], "structure": {"cell": {"a": 9.893, "b": 11.83, "c": 7.657}, "sites": [["La", "4g", 0.2055, 0.3353, 0], ["La", "4g", 0.2713, 0.8449, 0], ["Ta", "4e", 0, 0, 0.287], ["Ta", "8h", 0.1365, 0.5809, 0.2502], ["O", "4g", 0.1332, 0.554, 0], ["O", "4g", 0.3493, 0.0498, 0], ["O", "8h", 0.0558, 0.3976, 0.2559], ["O", "8h", 0.1969, 0.9756, 0.2656], ["O", "8h", 0.2129, 0.7226, 0.25], ["S", "4g", 0.0195, 0.1327, 0], ["S", "4g", 0.4822, 0.6536, 0]], "relaxed_in": "r²SCAN", "starting_structure": "a calculated one from the Materials Project"}, "values": {"host_band_gap_eV": 1.8, "stable_charges": [1, 0, -1], "transition_levels": [{"charges": "+1/0", "above_valence_band_eV": 0.68, "below_conduction_band_eV": 1.12}, {"charges": "0/-1", "above_valence_band_eV": 1.23, "below_conduction_band_eV": 0.57}]}, "ground_state": {"method": "r²SCAN", "program": "our DFT code", "energy_above_hull_meV_per_atom": 0, "magnetic_order": "none"}, "notes_on_the_results": {"notes": ["VASP then ran HSE06 on three of the defect's structures and on the perfect cell, with the atoms held. Those are the states that were stable in r²SCAN or might become so, and the hybrid hasn't tested any other charge. The valence-band top is the perfect cell's highest level, moved by r²SCAN's step from its k-point to the true top, and the gap of 1.8 eV is HSE06's by our DFT code. These values leave out spin–orbit coupling, which narrows the ground state's gap by 0.02 eV.", "As the Fermi level rises through the gap, the defect's charge goes from +1 to 0, then −1. (+1/0) lies 0.68 eV above the valence-band top and 1.12 eV below the conduction-band bottom. (0/−1) lies 1.23 eV above the valence-band top and 0.57 eV below the conduction-band bottom.", "Counting from the valence-band top, the study from r²SCAN's energies, in the same gap, has (+1/0) at 0.79 eV; (0/−1) at 1.02 eV.", "At a charge of +1, it has 1 Ta at 1.72 Å and 1 S at 2.08 Å. At a charge of 0, with one unpaired electron and 83% of the atoms' spin on one Ta, it has 1 Ta at 1.70 Å. At a charge of −1, it has 2 Ta at 2.02 to 2.09 Å and 3 O at 2.07 to 2.37 Å."]}, "run_times": {"this_property": ["Our DFT code, r²SCAN single point (60 atoms, 12 k-points): 35 s on 4 vCPUs (AMD EPYC).", "Our DFT code, HSE06 single point with band energies (60 atoms, 12 k-points, bands at 2 k-points): 12 min on 32 vCPUs (AMD EPYC).", "Our DFT code, r²SCAN single point with band energies (60 atoms, 24 k-points, bands at 4 k-points): 19 s on 16 vCPUs (AMD EPYC).", "Our DFT code, r²SCAN DFPT Γ-point phonons, permittivity and Born charges with their ground state (60 atoms, 24 k-points, further k-points of its own for the field's response): 13 min on 16 vCPUs (Intel Xeon).", "pydefect, finite-size charge corrections, 16 runs: 2 to 3 s each on 4 vCPUs (AMD EPYC), summing to 36 s.", "Its runs, timed or not, include those on the perfect crystal, and the semilocal search for the defect's structures."]}}